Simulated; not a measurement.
{"formula": "Ba3InO", "space_group": "Pm-3m", "property": "Bader charges", "method": {"name": "r²SCAN+rVV10, with Bader's analysis of the density", "program": "our DFT code", "known_error": "In our tests on over 100 crystals, our DFT code's and VASP's mean charges of an element differed by 0.01 e in the median, and by about 0.3 e at most, in perchlorates, where our DFT code's match a calculation with all the electrons."}, "notes": ["A Bader charge is not an oxidation state: in a salt it's usually smaller, and in an alloy it also counts how the atoms share the space.", "Our own script averages the atoms' charges, and gives any maximum of the density on a bond between two like atoms of a non-metal or metalloid to those atoms.", "Electrons between the atoms, as in an electride, count as an atom's unless the density has a maximum there."], "caution": "The crystal's structure or ground state is in some doubt; see the notes after the results.", "values": {"mean_charges_e": {"Ba": 1.14, "In": -1.92, "O": -1.49}, "mean_basin_volumes_Å3": {"Ba": 30.3, "In": 56.7, "O": 16.6}}, "structure": {"cell": {"a": 5.475}, "sites": [["Ba", "3c", 0, 0.5, 0.5], ["In", "1a", 0, 0, 0], ["O", "1b", 0.5, 0.5, 0.5]], "relaxed_in": "r²SCAN+rVV10", "starting_structure": "a calculated one, made by putting other elements into a structure from the Materials Project or the Crystallography Open Database and relaxing it with the learned potential PET-OMat"}, "ground_state": {"method": "r²SCAN+rVV10", "program": "our DFT code", "energy_above_hull_meV_per_atom": 0, "magnetic_order": "ferromagnetic"}, "notes_on_the_results": {"notes": ["The remaining notes are on the crystal's structure and ground state.", "DFT often gives a metal weak moments that the real one lacks, so this one's may not be real."]}, "run_times": {"this_property": ["Our DFT code, r²SCAN+rVV10 single point with Bader charges (5 atoms, 9×9×9 k-mesh, spin-polarised): 27 s on 4 vCPUs (AMD EPYC)."]}}